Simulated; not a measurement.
{"formula": "Bi2ZnO5", "space_group": "Pbca", "property": "effective masses", "method": {"name": "r²SCAN without spin–orbit coupling or phonons, as the bare bands' conductivity masses, averaged over each edge's carriers at 300 K", "program": "The DFT code and BoltzTraP2 26.3.1"}, "notes": ["A carrier's mass is the harmonic mean over directions.", "The distance to the next band is the least at one k-point, among the states within 0.1 eV of the edge.", "The remaining notes are on the crystal's structure and ground state.", "The gap of an oxide of Zn, Cd, In or tetravalent Sn in r²SCAN is often half the real one."], "caution": "Some of these results are doubtful; see the notes after them.", "values": {"electron_mass_mₑ": 0.43, "electron_masses_by_direction_mₑ": {"along a": 0.41, "along c": 0.43, "along b": 0.45}, "electron_density_of_states_mass_mₑ": 0.41, "effective_density_of_conduction_states_at_300_K_per_cm3": 6.5e+18, "conduction_bottom_at": "Γ", "distance_to_the_next_conduction_band_eV": 0.3, "hole_mass_mₑ": 6.2, "hole_masses_by_direction_mₑ": {"along a": 3.3, "along c": 7.2, "along b": 27}, "hole_density_of_states_mass_mₑ": 6.3, "effective_density_of_valence_states_at_300_K_per_cm3": 3.9e+20, "valence_top_at": "Γ", "distance_to_the_next_valence_band_eV": 0.0}, "structure": {"cell": {"a": 5.524, "b": 16.031, "c": 10.073}, "sites": [["Bi", "8c", 0.1117, 0.0631, 0.1172], ["Bi", "8c", 0.1135, 0.2503, 0.8639], ["Zn", "8c", 0.0532, 0.1007, 0.6411], ["O", "8c", 0.0267, 0.6767, 0.3091], ["O", "8c", 0.0901, 0.5098, 0.2249], ["O", "8c", 0.1772, 0.6366, 0.9938], ["O", "8c", 0.186, 0.6733, 0.7251], ["O", "8c", 0.184, 0.5524, 0.5163]], "relaxed_in": "r²SCAN", "starting_structure": "a calculated one from the Alexandria database"}, "ground_state": {"method": "r²SCAN", "program": "dft", "energy_above_hull_meV_per_atom": 33, "magnetic_order": "none"}, "notes_on_the_results": {"notes": ["The gap of these bands, 0.74 eV, is well under HSE06's with spin–orbit coupling, 1.41, so their edges may be other states than the real ones, or have other shapes.", "The remaining notes are on the crystal's structure and ground state.", "The ground state's band edges weren't searched for again with spin–orbit coupling, so its gap with that may be too wide."], "on_the_method": {"known_error": "We have no test on bands as narrow as its holes', whose masses depend strongly on the functional, and whose real carriers often hop as small polarons."}}, "run_times": {"this_property": ["r²SCAN single point with band energies, 6 runs (64 atoms, 30 k-points): from 37 s (bands at 18 k-points) to 6.7 min (bands at 320 k-points) on 16 vCPUs (AMD EPYC), summing to 16 min.", "BoltzTraP2, band interpolation and Boltzmann transport (64 atoms, 10 bands, 291 irreducible k-points): 5 s on 4 vCPUs (Intel Xeon).", "Together these used 4.4 vCPU-hours."]}}